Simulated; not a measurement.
{"material": "Ir(111) on CaTiO₃(001) (orthorhombic perovskite structure)", "family": "metal films on oxides and halides", "design": {"metal": "Ir(111)", "substrate": "CaTiO3(001)"}, "interface": "Ir(111) on CaTiO₃(001) (orthorhombic perovskite structure)", "metal_structure": "fcc", "model": "A clean film on a clean face, at 0 K. It is strained to a common cell with at least six of its atoms to a layer, and never to a smaller one or a multiple of that, even where the two lattices match, so it usually meets the face at many different sites. The work of adhesion is the work to part them, or twice the metal's surface energy if that is less. The contact angle follows from it by the Young–Dupré equation.", "method": "r²SCAN+rVV10 with PAW at 450 eV, in the DFT code. The learned potential PET-MAD searched for the face's reconstruction and the film's placing, and DFT relaxed the lowest that it found, with the ceramic's lower half held and the film's outer layers rigid. There is no dipole correction. Each material's crystal and surface energy, and an insulator's band edges, were calculated once beforehand, and aren't among this design's timed runs.", "check_against_measurements": {"summary": "The work of adhesion was compared with published wetting, mostly read at second hand (Harding 1970, Ogino 1973, Li 1992, Gladkikh 2015, and others). Nearly all is of liquid drops, whose works were divided by 0.78, the median ratio of the liquids' measured tensions to the calculated surface energies. On 46 pairs, changes were 0.73 J/m² off, against 0.84 for predicting none, but changes of substrate alone were no better than predicting none, and Fe, Co and Ni on silica came out about 1 J/m² too low. So the least change is supported only for a change of metal. A single contact angle, fitted to all pairs, does better, at 0.60. Pairs that reacted in the laboratory were left out, though some are allowed here, such as Ti on MgO. The angle was not scored, and the height and the barrier are unchecked. Three pairs that were found later, on Y₂O₃ and BaTiO₃, were missed by 0.4 to 0.6 J/m², and leave those figures nearly as they are. Only 16 of the listed crystals were compared, so the rest are unchecked, as are films of Sb, Bi and compounds.", "properties": {"work of adhesion": {"bar": "missed, with an error in a change of 0.73 J/m² where at most 0.45 was allowed, and 73% of signs right where 80% were needed", "least_change_taken_as_resolved": "0.8 J/m²"}}, "failed": {"a work of adhesion's change between two substrates": "an error in a change of 0.68 J/m², against a bar of 0.45 and 0.60 for predicting no change"}}, "warnings": ["A barrier below about 1 eV may be no barrier at all, since r²SCAN's Fermi level stops near its own conduction edge, which lies up to 0.8 eV below HSE06's.", "There is no Hubbard U, and no spin unless the metal is a magnet, so electrons that pass to the oxide's cations are poorly described."], "work_of_adhesion_J_per_m2": 1.09, "work_to_part_J_per_m2": 1.09, "work_to_part_before_sides_relax_J_per_m2": 1.46, "work_to_part_by_PET_MAD_J_per_m2": 0.71, "given_back_as_sides_relax_J_per_m2": {"film": 0.09, "ceramic": 0.27}, "contact_angle_degrees": 129, "metal_surface_energy_J_per_m2": 2.91, "ceramic_surface_energy_mean_of_both_faces_J_per_m2": 1.35, "first_layer_above_highest_ceramic_atom_angstrom": 2.05, "first_layer_to_nearest_ceramic_atom": {"Ir–O": {"least_angstrom": 2.07, "mean_angstrom": 2.8, "film_atoms": 20, "film_atoms_near_the_least": 6, "near_means_within_angstrom": 0.35}, "Ir–Ca": {"least_angstrom": 2.96, "mean_angstrom": 3.45, "film_atoms": 20, "film_atoms_near_the_least": 8, "near_means_within_angstrom": 0.35}, "Ir–Ti": {"least_angstrom": 3.14, "mean_angstrom": 3.64, "film_atoms": 20, "film_atoms_near_the_least": 9, "near_means_within_angstrom": 0.35}}, "in_the_top_angstrom_of_a_cell_of_the_bare_face": "4 O, 2 Ca and 2 Ti", "area_angstrom2": 124.0, "film_principal_strains": [-0.0033, -0.0226], "angle_as_laid_between_film_shortest_in_plane_bond_and_face_shortest_repeat_degrees": 25.0, "k_mesh": [3, 2, 1], "electron_barrier_with_HSE06_edges_eV": 0.62, "ceramic_HSE06_gap_on_its_mesh_eV": 3.94, "barrier_range_over_the_middle_atoms_eV": 0.59, "barrier_definition": "The bulk's HSE06 conduction edge, lined up on the electrostatic potential at the slab's middle atoms, less the slab's r²SCAN+rVV10 Fermi level. The range is the span of those atoms' line-ups. That span is between single sites of a thin, relaxed slab, and isn't the mean's error. In 173 test designs the innermost atoms alone moved the mean by at most about 0.25 eV.", "bulk_HSE06_and_r2SCAN_edges_seconds_on_16_CPUs": 83, "crystals": ["CaTiO₃ is indexed in Pnma, with a = 5.435 Å, b = 7.608 Å, c = 5.350 Å, as DFT relaxed it. It started from the Crystallography Open Database's entry 1567488, which PET-MAD relaxed first."], "structure_relaxed_by_PET_MAD": {"cell_angstrom": [[5.435, 7.608, 0.0], [-10.869, 7.608, 0.0], [0.0, 0.0, 29.745]], "elements": ["O", "O", "O", "O", "O", "O", "O", "O", "O", "Ca", "Ca", "Ca", "Ti", "Ti", "Ti", "Ti", "Ti", "Ti", "Ca", "Ca", "Ca", "O", "O", "O", "O", "O", "O", "O", "O", "O", "O", "O", "O", "O", "O", "O", "O", "O", "O", "Ca", "Ca", "Ca", "Ti", "Ti", "Ti", "Ti", "Ti", "Ti", "Ca", "Ca", "Ca", "O", "O", "O", "O", "O", "O", "O", "O", "O", "O", "O", "O", "O", "O", "O", "O", "O", "O", "Ca", "Ca", "Ca", "Ti", "Ti", "Ti", "Ti", "Ti", "Ti", "Ca", "Ca", "Ca", "O", "O", "O", "O", "O", "O", "O", "O", "O", "O", "O", "O", "O", "O", "O", "O", "O", "O", "Ca", "Ca", "Ca", "Ti", "Ti", "Ti", "Ti", "Ti", "Ti", "Ca", "Ca", "Ca", "O", "O", "O", "O", "O", "O", "O", "O", "O", "Ir", "Ir", "Ir", "Ir", "Ir", "Ir", "Ir", "Ir", "Ir", "Ir", "Ir", "Ir", "Ir", "Ir", "Ir", "Ir", "Ir", "Ir", "Ir", "Ir", "Ir", "Ir", "Ir", "Ir", "Ir", "Ir", "Ir", "Ir", "Ir", "Ir", "Ir", "Ir", "Ir", "Ir", "Ir", "Ir", "Ir", "Ir", "Ir", "Ir", "Ir", "Ir", "Ir", "Ir", "Ir", "Ir", "Ir", "Ir", "Ir", "Ir", "Ir", "Ir", "Ir", "Ir", "Ir", "Ir", "Ir", "Ir", "Ir", "Ir", "Ir", "Ir", "Ir", "Ir", "Ir", "Ir", "Ir", "Ir", "Ir", "Ir", "Ir", "Ir", "Ir", "Ir", "Ir", "Ir", "Ir", "Ir", "Ir", "Ir"], "positions_angstrom": [[-0.917, 11.352, 5.5], [-6.352, 11.352, 5.5], [-0.917, 3.744, 5.5], [-0.917, 7.666, 5.5], [-6.352, 7.666, 5.5], [4.517, 7.666, 5.5], [-2.886, 13.313, 5.98], [2.549, 5.705, 5.98], [-2.886, 5.705, 5.98], [-5.208, 9.509, 6.401], [0.227, 1.901, 6.401], [0.227, 9.509, 6.401], [-2.404, 7.555, 6.432], [-7.839, 7.555, 6.432], [3.031, 7.555, 6.432], [-2.404, 11.463, 6.432], [-7.839, 11.463, 6.432], [-2.404, 3.855, 6.432], [-5.246, 5.705, 6.199], [-5.246, 13.313, 6.199], [0.188, 5.705, 6.199], [-2.844, 9.509, 6.447], [-8.278, 9.509, 6.447], [2.591, 9.509, 6.447], [-4.314, 11.598, 7.495], [1.121, 3.99, 7.495], [-4.314, 3.99, 7.495], [-9.749, 7.42, 7.495], [1.121, 7.42, 7.495], [-4.314, 7.42, 7.495], [-1.641, 11.666, 8.058], [-7.075, 11.666, 8.058], [-1.641, 4.058, 8.058], [-7.075, 7.352, 8.058], [3.794, 7.352, 8.058], [-1.641, 7.352, 8.058], [-0.138, 9.509, 8.684], [-5.572, 9.509, 8.684], [-0.138, 1.902, 8.684], [-2.866, 13.313, 9.132], [2.568, 5.705, 9.132], [-2.866, 5.705, 9.132], [-5.295, 7.622, 9.054], [-10.73, 7.622, 9.054], [0.14, 7.622, 9.054], [-5.295, 11.397, 9.054], [0.14, 3.789, 9.054], [-5.295, 3.789, 9.054], [-2.463, 9.509, 9.134], [-7.897, 9.509, 9.134], [-2.463, 1.901, 9.134], [-5.307, 13.313, 9.452], [0.127, 5.705, 9.452], [-5.307, 5.705, 9.452], [-3.856, 11.104, 10.22], [1.579, 3.496, 10.22], [-3.856, 3.496, 10.22], [-3.856, 7.916, 10.22], [-9.291, 7.916, 10.22], [1.579, 7.916, 10.22], [-1.134, 11.123, 10.744], [-6.572, 11.136, 10.726], [-1.133, 3.532, 10.72], [-1.132, 7.895, 10.743], [-6.575, 7.872, 10.731], [4.3, 7.889, 10.723], [-8.064, 5.69, 11.449], [2.814, 5.714, 11.447], [-2.614, 5.715, 11.457], [-5.175, 9.493, 11.711], [0.254, 1.908, 11.74], [0.273, 9.517, 11.767], [-2.592, 7.628, 11.865], [-8.051, 7.601, 11.834], [2.835, 7.624, 11.846], [-2.597, 11.38, 11.87], [-8.047, 11.39, 11.834], [-2.589, 3.804, 11.848], [-5.572, 5.672, 11.729], [-5.578, 13.304, 11.73], [-0.125, 5.735, 11.754], [-2.871, 9.499, 12.225], [-8.282, 9.507, 12.199], [2.614, 9.523, 12.2], [-4.401, 11.623, 12.832], [1.045, 4.048, 12.824], [-4.395, 4.02, 12.852], [-9.848, 7.386, 12.81], [1.057, 7.413, 12.859], [-4.405, 7.341, 12.839], [-1.7, 11.578, 13.496], [-7.14, 11.637, 13.464], [-1.638, 4.05, 13.451], [-7.182, 7.334, 13.476], [3.771, 7.41, 13.467], [-1.66, 7.443, 13.49], [-0.152, 9.532, 14.315], [-5.711, 9.468, 14.126], [-0.13, 1.925, 14.23], [-8.122, 5.635, 14.814], [2.878, 5.724, 14.825], [-2.564, 5.759, 14.789], [-5.362, 7.556, 14.352], [-10.71, 7.563, 14.381], [0.243, 7.626, 14.471], [-5.342, 11.387, 14.347], [0.199, 3.856, 14.405], [-5.217, 3.845, 14.463], [-2.502, 9.488, 14.587], [-8.005, 9.488, 14.535], [-2.429, 1.955, 14.523], [-5.489, 13.294, 14.729], [-0.041, 5.74, 14.787], [-5.592, 5.667, 14.784], [-3.968, 11.055, 15.505], [1.699, 3.66, 15.442], [-3.629, 3.741, 15.418], [-3.945, 7.749, 15.493], [-9.242, 7.765, 15.459], [1.772, 7.878, 15.464], [2.207, 8.52, 17.467], [-0.494, 4.785, 17.625], [-2.94, 3.634, 17.407], [0.048, 10.101, 17.65], [-0.219, 7.437, 17.66], [-2.622, 6.302, 17.737], [-5.093, 5.176, 17.67], [-2.056, 11.636, 17.66], [-2.337, 8.958, 17.713], [-4.763, 7.848, 17.439], [-7.227, 6.701, 17.667], [-4.26, 13.169, 17.712], [-4.499, 10.543, 17.5], [-6.962, 9.346, 17.635], [-9.429, 8.192, 17.503], [4.418, 7.058, 17.628], [-6.702, 12.016, 17.646], [1.713, 3.283, 17.501], [-0.769, 2.11, 17.598], [1.972, 5.91, 17.741], [3.777, 8.474, 19.797], [1.066, 4.638, 19.852], [-1.394, 3.522, 19.762], [1.646, 9.983, 19.773], [1.343, 7.331, 19.875], [-1.095, 6.183, 19.879], [-3.548, 5.038, 19.847], [-0.546, 11.519, 19.86], [-0.813, 8.853, 19.874], [-3.274, 7.717, 19.879], [-5.698, 6.61, 19.832], [-2.719, 13.044, 19.86], [-3.003, 10.375, 19.853], [-5.407, 9.244, 19.752], [-7.892, 8.106, 19.831], [-4.901, 14.582, 19.848], [-5.177, 11.88, 19.856], [-7.627, 10.75, 19.811], [0.825, 2.003, 19.745], [3.53, 5.808, 19.87], [-0.098, 0.748, 22.031], [2.619, 4.552, 22.031], [0.174, 3.411, 22.031], [-2.272, 2.27, 22.031], [2.891, 7.215, 22.031], [0.445, 6.074, 22.031], [-2.0, 4.932, 22.031], [-4.446, 3.791, 22.031], [0.717, 8.736, 22.031], [-1.729, 7.595, 22.031], [-4.174, 6.454, 22.031], [-6.62, 5.313, 22.031], [-1.457, 10.258, 22.031], [-3.902, 9.117, 22.031], [-6.348, 7.976, 22.031], [-8.794, 6.834, 22.031], [-3.631, 11.78, 22.031], [-6.076, 10.638, 22.031], [-8.522, 9.497, 22.031], [-5.805, 13.301, 22.031], [2.257, 8.61, 24.245], [-0.461, 4.806, 24.245], [-2.906, 3.664, 24.245], [0.083, 10.131, 24.245], [-0.189, 7.468, 24.245], [-2.634, 6.327, 24.245], [-5.08, 5.186, 24.245], [-2.091, 11.653, 24.245], [-2.363, 8.99, 24.245], [-4.808, 7.849, 24.245], [-7.254, 6.708, 24.245], [-4.265, 13.174, 24.245], [-4.537, 10.512, 24.245], [-6.982, 9.37, 24.245], [-9.428, 8.229, 24.245], [4.431, 7.088, 24.245], [-6.71, 12.033, 24.245], [1.713, 3.284, 24.245], [-0.732, 2.143, 24.245], [1.985, 5.947, 24.245]]}, "structure_relaxed_by_DFT": {"cell_angstrom": [[5.435, 7.608, 0.0], [-10.869, 7.608, 0.0], [0.0, 0.0, 29.745]], "elements": ["O", "O", "O", "O", "O", "O", "O", "O", "O", "Ca", "Ca", "Ca", "Ti", "Ti", "Ti", "Ti", "Ti", "Ti", "Ca", "Ca", "Ca", "O", "O", "O", "O", "O", "O", "O", "O", "O", "O", "O", "O", "O", "O", "O", "O", "O", "O", "Ca", "Ca", "Ca", "Ti", "Ti", "Ti", "Ti", "Ti", "Ti", "Ca", "Ca", "Ca", "O", "O", "O", "O", "O", "O", "O", "O", "O", "O", "O", "O", "O", "O", "O", "O", "O", "O", "Ca", "Ca", "Ca", "Ti", "Ti", "Ti", "Ti", "Ti", "Ti", "Ca", "Ca", "Ca", "O", "O", "O", "O", "O", "O", "O", "O", "O", "O", "O", "O", "O", "O", "O", "O", "O", "O", "Ca", "Ca", "Ca", "Ti", "Ti", "Ti", "Ti", "Ti", "Ti", "Ca", "Ca", "Ca", "O", "O", "O", "O", "O", "O", "O", "O", "O", "Ir", "Ir", "Ir", "Ir", "Ir", "Ir", "Ir", "Ir", "Ir", "Ir", "Ir", "Ir", "Ir", "Ir", "Ir", "Ir", "Ir", "Ir", "Ir", "Ir", "Ir", "Ir", "Ir", "Ir", "Ir", "Ir", "Ir", "Ir", "Ir", "Ir", "Ir", "Ir", "Ir", "Ir", "Ir", "Ir", "Ir", "Ir", "Ir", "Ir", "Ir", "Ir", "Ir", "Ir", "Ir", "Ir", "Ir", "Ir", "Ir", "Ir", "Ir", "Ir", "Ir", "Ir", "Ir", "Ir", "Ir", "Ir", "Ir", "Ir", "Ir", "Ir", "Ir", "Ir", "Ir", "Ir", "Ir", "Ir", "Ir", "Ir", "Ir", "Ir", "Ir", "Ir", "Ir", "Ir", "Ir", "Ir", "Ir", "Ir"], "positions_angstrom": [[-0.917, 11.352, 5.5], [-6.352, 11.352, 5.5], [-0.917, 3.744, 5.5], [-0.917, 7.666, 5.5], [-6.352, 7.666, 5.5], [4.517, 7.666, 5.5], [-2.886, 13.313, 5.98], [2.549, 5.705, 5.98], [-2.886, 5.705, 5.98], [-5.208, 9.509, 6.401], [0.227, 1.901, 6.401], [0.227, 9.509, 6.401], [-2.404, 7.555, 6.432], [-7.839, 7.555, 6.432], [3.031, 7.555, 6.432], [-2.404, 11.463, 6.432], [-7.839, 11.463, 6.432], [-2.404, 3.855, 6.432], [-5.246, 5.705, 6.199], [-5.246, 13.313, 6.199], [0.188, 5.705, 6.199], [-2.844, 9.509, 6.447], [-8.278, 9.509, 6.447], [2.591, 9.509, 6.447], [-4.314, 11.598, 7.495], [1.121, 3.99, 7.495], [-4.314, 3.99, 7.495], [-9.749, 7.42, 7.495], [1.121, 7.42, 7.495], [-4.314, 7.42, 7.495], [-1.641, 11.666, 8.058], [-7.075, 11.666, 8.058], [-1.641, 4.058, 8.058], [-7.075, 7.352, 8.058], [3.794, 7.352, 8.058], [-1.641, 7.352, 8.058], [-0.138, 9.509, 8.684], [-5.572, 9.509, 8.684], [-0.138, 1.902, 8.684], [-2.866, 13.313, 9.132], [2.568, 5.705, 9.132], [-2.866, 5.705, 9.132], [-5.295, 7.622, 9.054], [-10.73, 7.622, 9.054], [0.14, 7.622, 9.054], [-5.295, 11.397, 9.054], [0.14, 3.789, 9.054], [-5.295, 3.789, 9.054], [-2.463, 9.509, 9.134], [-7.897, 9.509, 9.134], [-2.463, 1.901, 9.134], [-5.307, 13.313, 9.452], [0.127, 5.705, 9.452], [-5.307, 5.705, 9.452], [-3.856, 11.104, 10.22], [1.579, 3.496, 10.22], [-3.856, 3.496, 10.22], [-3.856, 7.916, 10.22], [-9.291, 7.916, 10.22], [1.579, 7.916, 10.22], [-1.129, 11.124, 10.722], [-6.567, 11.132, 10.7], [-1.131, 3.526, 10.693], [-1.127, 7.898, 10.719], [-6.569, 7.865, 10.709], [4.303, 7.89, 10.699], [-8.079, 5.687, 11.431], [2.81, 5.71, 11.43], [-2.608, 5.716, 11.436], [-5.168, 9.494, 11.701], [0.261, 1.906, 11.734], [0.272, 9.519, 11.774], [-2.588, 7.627, 11.847], [-8.054, 7.604, 11.824], [2.832, 7.623, 11.83], [-2.599, 11.387, 11.855], [-8.044, 11.396, 11.817], [-2.59, 3.805, 11.825], [-5.599, 5.673, 11.744], [-5.578, 13.31, 11.756], [-0.134, 5.734, 11.776], [-2.847, 9.497, 12.198], [-8.25, 9.501, 12.167], [2.628, 9.523, 12.172], [-4.392, 11.597, 12.807], [1.056, 4.027, 12.792], [-4.377, 4.029, 12.836], [-9.834, 7.409, 12.791], [1.066, 7.42, 12.832], [-4.385, 7.328, 12.835], [-1.675, 11.61, 13.47], [-7.136, 11.649, 13.443], [-1.63, 4.064, 13.419], [-7.166, 7.292, 13.454], [3.779, 7.386, 13.436], [-1.648, 7.431, 13.468], [-0.141, 9.534, 14.253], [-5.714, 9.459, 14.056], [-0.14, 1.921, 14.16], [-8.191, 5.64, 14.746], [2.815, 5.721, 14.763], [-2.649, 5.758, 14.697], [-5.363, 7.569, 14.334], [-10.718, 7.577, 14.364], [0.248, 7.632, 14.449], [-5.344, 11.382, 14.326], [0.196, 3.848, 14.368], [-5.199, 3.838, 14.448], [-2.49, 9.483, 14.531], [-7.987, 9.49, 14.489], [-2.414, 1.959, 14.468], [-5.392, 13.289, 14.645], [0.029, 5.73, 14.707], [-5.494, 5.658, 14.808], [-3.964, 10.996, 15.449], [1.705, 3.612, 15.385], [-3.584, 3.708, 15.374], [-3.959, 7.815, 15.462], [-9.236, 7.824, 15.406], [1.796, 7.914, 15.398], [2.204, 8.539, 17.425], [-0.485, 4.808, 17.504], [-2.947, 3.653, 17.393], [0.033, 10.119, 17.536], [-0.231, 7.454, 17.546], [-2.618, 6.319, 17.601], [-5.112, 5.192, 17.534], [-2.065, 11.665, 17.545], [-2.34, 8.985, 17.597], [-4.766, 7.851, 17.427], [-7.245, 6.71, 17.551], [-4.278, 13.178, 17.59], [-4.503, 10.548, 17.441], [-6.971, 9.368, 17.515], [-9.43, 8.198, 17.435], [4.416, 7.071, 17.498], [-6.706, 12.037, 17.515], [1.71, 3.296, 17.433], [-0.766, 2.127, 17.484], [1.965, 5.925, 17.616], [3.771, 8.487, 19.676], [1.063, 4.662, 19.736], [-1.399, 3.532, 19.643], [1.62, 9.996, 19.673], [1.336, 7.341, 19.753], [-1.1, 6.191, 19.755], [-3.552, 5.06, 19.716], [-0.549, 11.535, 19.733], [-0.822, 8.866, 19.758], [-3.28, 7.732, 19.752], [-5.707, 6.611, 19.711], [-2.732, 13.059, 19.728], [-3.011, 10.389, 19.731], [-5.429, 9.259, 19.655], [-7.903, 8.122, 19.703], [-4.91, 14.589, 19.73], [-5.18, 11.903, 19.74], [-7.636, 10.76, 19.684], [0.798, 2.018, 19.647], [3.52, 5.819, 19.732], [-0.107, 0.76, 21.92], [2.61, 4.564, 21.92], [0.165, 3.423, 21.92], [-2.281, 2.282, 21.92], [2.882, 7.227, 21.92], [0.437, 6.086, 21.92], [-2.009, 4.944, 21.92], [-4.455, 3.803, 21.92], [0.708, 8.748, 21.92], [-1.737, 7.607, 21.92], [-4.183, 6.466, 21.92], [-6.628, 5.325, 21.92], [-1.466, 10.27, 21.92], [-3.911, 9.129, 21.92], [-6.357, 7.988, 21.92], [-8.802, 6.846, 21.92], [-3.639, 11.791, 21.92], [-6.085, 10.65, 21.92], [-8.531, 9.509, 21.92], [-5.813, 13.313, 21.92], [2.248, 8.622, 24.134], [-0.469, 4.818, 24.134], [-2.915, 3.676, 24.134], [0.074, 10.143, 24.134], [-0.198, 7.48, 24.134], [-2.643, 6.339, 24.134], [-5.089, 5.198, 24.134], [-2.1, 11.665, 24.134], [-2.371, 9.002, 24.134], [-4.817, 7.861, 24.134], [-7.263, 6.72, 24.134], [-4.274, 13.186, 24.134], [-4.545, 10.523, 24.134], [-6.991, 9.382, 24.134], [-9.436, 8.241, 24.134], [4.422, 7.1, 24.134], [-6.719, 12.045, 24.134], [1.705, 3.296, 24.134], [-0.741, 2.155, 24.134], [1.976, 5.959, 24.134]]}, "run_times": ["search of a film's placings with PET-MAD (200 atoms): 190 s on 16 vCPUs (AMD EPYC).", "r²SCAN+rVV10 relaxation of a slab, 5 runs (80 to 200 atoms): 49 to 1,175 s each on 16 vCPUs (AMD EPYC, Intel Xeon).", "r²SCAN+rVV10 levels of a slab (200 atoms): 174 s on 16 vCPUs (AMD EPYC)."]}